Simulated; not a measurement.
{"formula": "LiAgCu2O2", "space_group": "Ibam", "property": "spin–orbit splittings at the band edges", "method": {"name": "r²SCAN with spin–orbit coupling", "program": "dft", "known_error": "In our tests on 11 semiconductors with no atom heavier than tellurium, r²SCAN's split-off energies were typically 5% under the measured ones (in Carrier and Wei, arXiv:cond-mat/0403409), while its gaps are usually too narrow, and its spin splittings have had only one test against measurement (Sakano et al., arXiv:1205.3005)."}, "notes": ["The bands, and so the gap, were made self-consistent with spin–orbit coupling, with no atom moved.", "The crystal has an inversion, which with time reversal keeps every level twofold, so no band's spins are split.", "Coordinates of k are in the reciprocal axes of the conventional cell.", "The remaining notes are on the crystal's structure and ground state.", "r²SCAN binds monovalent Cu in oxides too weakly against divalent Cu and the metal, by about 0.1 eV for each Cu atom in our test against measurement. So it makes Cu₂O unstable against CuO and Cu, though the real one is stable.", "r²SCAN puts Cu's and Ag's filled d levels too high, so such a compound's gap is typically 0.8 to 1.5 eV too narrow, and can close."], "values": {"r²SCAN_gap_without_the_coupling_eV": 1.19, "r²SCAN_gap_with_the_coupling_eV": 1.19, "valence_top_at": "zone-boundary point k = (0, 1, 0)", "conduction_bottom_at": "near k = (0, 0.21, 0)", "valence_spin_splitting_meV": 0, "valence_spin_splitting_coefficient_α_eV_Å": 0, "conduction_spin_splitting_meV": 0, "conduction_spin_splitting_coefficient_α_eV_Å": 0}, "structure": {"cell": {"a": 6.04, "b": 8.94, "c": 5.358}, "sites": [["Li", "4a", 0, 0, 0.25], ["Ag", "4d", 0.5, 0, 0], ["Cu", "8e", 0.25, 0.25, 0.25], ["O", "8j", 0.1759, 0.1168, 0]], "relaxed_in": "r²SCAN", "starting_structure": "a calculated one from the Open Quantum Materials Database"}, "ground_state": {"method": "r²SCAN", "program": "dft", "energy_above_hull_meV_per_atom": 78, "magnetic_order": "none"}, "notes_on_the_results": {"notes": ["Without the coupling, neither edge is a threefold level that lies clear of the other bands, so no split-off energy is given."]}, "run_times": {"this_property": ["r²SCAN+SOC single point with band energies (12 atoms, 72 k-points, with a search for the band edges over many further k-points): 13 s on 16 vCPUs (Intel Xeon)."]}}